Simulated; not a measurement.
{"formula": "LiV2O6H", "space_group": "C2/c", "property": "spin–orbit splittings at the band edges", "method": {"name": "r²SCAN with spin–orbit coupling", "program": "dft", "known_error": "In our tests on 11 semiconductors with no atom heavier than tellurium, r²SCAN's split-off energies were typically 5% under the measured ones (in Carrier and Wei, arXiv:cond-mat/0403409), while its gaps are usually too narrow, and its spin splittings have had only one test against measurement (Sakano et al., arXiv:1205.3005)."}, "notes": ["The bands, and so the gap, were made self-consistent with spin–orbit coupling, with no atom moved.", "The crystal has an inversion, which with time reversal keeps every level twofold, so no band's spins are split.", "Coordinates of k are in the reciprocal axes of the conventional cell.", "The remaining notes are on the crystal's structure and ground state.", "In a chromate or an alkali metal's vanadate, the gap in r²SCAN can be too wide, as four were by 15 to 23% in our tests."], "values": {"r²SCAN_gap_without_the_coupling_eV": 3.3, "r²SCAN_gap_with_the_coupling_eV": 3.3, "valence_top_at": "near k = (0.04, 0.21, −0.1)", "conduction_bottom_at": "near k = (0.4, 0.02, −0.44)", "valence_spin_splitting_meV": 0, "valence_spin_splitting_coefficient_α_eV_Å": 0, "conduction_spin_splitting_meV": 0, "conduction_spin_splitting_coefficient_α_eV_Å": 0}, "structure": {"cell": {"a": 9.751, "b": 9.087, "c": 5.718, "beta": 106.91}, "sites": [["Li", "4e", 0, 0.1178, 0.25], ["V", "8f", 0.2191, 0.406, 0.2386], ["O", "8f", 0.0982, 0.097, 0.6683], ["O", "8f", 0.1551, 0.2403, 0.2083], ["O", "8f", 0.156, 0.4992, 0.9563], ["H", "4e", 0, 0.8811, 0.25]], "relaxed_in": "r²SCAN", "starting_structure": "a calculated one from the Alexandria database"}, "ground_state": {"method": "r²SCAN", "program": "dft", "energy_above_hull_meV_per_atom": 41, "magnetic_order": "none"}, "notes_on_the_results": {"notes": ["Without the coupling, neither edge is a threefold level that lies clear of the other bands, so no split-off energy is given."]}, "run_times": {"this_property": ["r²SCAN+SOC single point with band energies (20 atoms, 40 k-points, with a search for the band edges over many further k-points): 20 s on 16 vCPUs (Intel Xeon)."]}}